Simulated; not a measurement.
{"property": "core-level binding energies and their shifts (XPS)", "surface": "bare MgO(100)", "species": "aniline (aniline), adsorbed whole. Its N is bonded to 1 Mg of the surface.", "structure_from": "r²SCAN+rVV10 in our DFT code relaxed it, after a search with a learned potential. It's the lowest structure found in which the adsorbate stays whole, and its reactions, which may lead lower, weren't searched for. In that functional it lies at -0.95 eV from the clean slab and the free adsorbate.", "series": ["Core levels after adsorption of aniline on bare oxides, changing the oxide"], "slab": "The slab was cut from the bulk crystal, with 3 planes, of which the lowest is held. Its back is bare and relaxed. Here its cell has 48 Mg, 48 O, N, 6 C and 7 H in all, on 1.41 nm², which makes 0.71 of the added species per nm².", "definition": "A binding energy is the energy that takes one electron out of that atom's core shell, with the other electrons relaxed and the nuclei held, as in the main line of an X-ray photoelectron spectrum (XPS). It counts from the clean face's vacuum level, with the substrate's own lines held where they are on the clean face, as spectra are aligned in practice. A measured spectrum counts from the sample's Fermi level, and so lies several eV lower, so it's the distances between the lines here, the substrate's included, that compare with one. A shift is this line less the other, so that a positive one is a higher binding energy. Its initial-state part is the change in the depth of the shell's Kohn–Sham level without a hole, and its final-state part is the rest, which is negative where the hole is better screened. Satellites, multiplets and vibrations are left out.", "method": "Plane-wave PAW DFT in VASP 6.6.1, in r²SCAN, HSE06 and PBEsol, all on that one structure, with a cutoff of 450 eV, real-space projectors, Gaussian smearing of 0.05 eV, the Γ point, and the Coulomb kernel cut off across the vacuum. The PAW files are Mg_GW, O, N_GW, C and H. Each energy is the difference of two self-consistent total energies, with and without the hole (ΔSCF). The hole is spherical and has no spin, and the rest of the core is frozen. The runs have no spin. The electron leaves the slab. Our own classical correction turns the thin slab, with a hole in every cell, into a thick solid with one hole. It treats the hole as a charge in a layered dielectric (after Komsa and Pasquarello, Phys. Rev. Lett. 110, 095505, 2013), whose permittivity is the slab's own answer to a field in r²SCAN. With a hole the bands' fillings are held, with few or no empty bands, so VASP's warnings of too few bands and of their order are expected. The energy is minimised until a step gains under 3 meV, or for at most 16 steps (twice, if those still gain over 30), in PBEsol from the ground state's orbitals, and then in each other functional from the last one's. That aims at the state which grows out of the ground state, though where the hole pulls an empty level down, electrons can drift into it. Charges are Bader's, from critic2, and count the hole's own. They're only a rough guide to a shift, since a hole makes its atom's basin swell, and the border between two atoms of one element moves easily. So a species' gain of Bader electrons overstates what the hole draws from the slab, most of all where its atom is bonded to the surface. A bond here is a distance within about 0.4 Å of the sum of two covalent radii.", "scale": "The calculation gives only differences, so each functional is made to match one measured line of each element, which no shift depends on: N 1s at 405.52 eV in NH3 gas (as given by Jana and Herbert, 2023); C 1s at 290.84 eV in CH4 gas (as given by Wang and Chong, 2025); Mg 2p3/2 at 49.5 eV from the Fermi level in magnesium (as given by the X-Ray Data Booklet), with HSE06 made to match r²SCAN on MgCp2 gas instead; O 1s at 539.9 eV in H2O gas (as given by Ozaki et al., 2016). ", "known_errors": "Our lab check was on OH, water and small molecules on oxides, half of them on TiO₂. r²SCAN missed 14 measured shifts between two lines of one element in one sample by 0.30 eV on average, or 11% of their mean size (HSE06 by 0.31 eV and PBEsol by 0.29 eV), and by 1.1 at most, and had the right sign in 14 of the 14 of 0.2 eV or more. It missed 4 distances between lines of unlike elements by 0.34 eV on average, or 0.16% (HSE06 by 0.26 eV and PBEsol by 0.53 eV), and by 0.5 at most. That met our own marks. The scale of Mg is set in a metallic crystal, and carries over to other materials less well. On such scales r²SCAN's binding energies of gases were off from measurements by -0.1 to +0.1 eV for Sn, -1.2 to -0.3 eV for Ti, -1.1 to -0.3 eV for Cr, +0.3 to +0.4 eV for Fe and +0.2 to +0.9 eV for Co (at most 0.3%), and no other element was tested. A distance between such a line and another element's has that error too, and shifts between like compounds should be surer. On the molecules by which we chose the PAW files, r²SCAN's shifts differed on average from those of all-electron PySCF, whose whole core relaxes, by 0.04 eV for N (1%; 8 molecules; 0.02 eV in the final-state part alone), 0.05 eV for C (1%; 10 molecules; 0.03 eV in the final-state part alone), 0.29 eV for Mg (12%; 4 molecules; 0.07 eV in the final-state part alone) and 0.03 eV for O (2%; 8 molecules; 0.05 eV in the final-state part alone). In tests on a few insulators and semiconductors, a line moved by 0.03 eV on average and 0.16 at most with the holes twice as far apart, at the same coverage (21 holes, in PBEsol); by 0.03 eV on average and 0.10 at most with a thicker slab (9 holes, in PBEsol); by 0.01 eV on average and 0.08 at most with a finer k-mesh (15 holes, in PBEsol); by 0.03 eV on average and 0.13 at most with a cutoff of 600 eV and exact projectors (9 holes, in r²SCAN). Between our thin slabs of one compound, the distance of the substrate's own lines from each other varies by up to about 0.4 eV (0.7 in SrTiO₃). No shift of a surface species from a free molecule was checked against measurements, and such a one also has the error of the face's vacuum level. The lines are for this coverage, and include the field of the species in the other cells. In three PBEsol tests outside metals, a quarter of the coverage moved a line by 0.14 to 0.37 eV, or 14 to 27% of the species' change to the vacuum level. A line also depends on its structure: bonds 0.02 Å shorter moved one molecule's Hf 4f by 0.22 eV.", "substrate": {"about": "Its own lines are of a hole on one atom near the clean slab's middle, which is only 2 Å under its outermost atoms, moved by their initial-state shifts to the mean of that element's atoms there.", "binding_energy_eV": {"Mg 2p3/2": {"r²SCAN": 53.14, "HSE06": 53.14, "PBEsol": 53.01}, "O 1s": {"r²SCAN": 533.87, "HSE06": 533.69, "PBEsol": 534.04}}, "electronic_permittivity_in_the_slab's_middle_in_r²SCAN": 3.2, "change_of_the_vacuum_level_from_the_clean_face's_in_r²SCAN_eV": -0.36}, "lines": [{"line": "N 1s", "atom": "N1", "which_is": "N in aniline, bonded to 2 H and C, and to Mg of the surface", "atoms_like_it_with_itself": 1, "bond_lengths_ang": {"H": [1.01, 1.01], "C": [1.4], "surface Mg": [2.34]}, "height_over_the_clean_face's_outermost_heavy_atom_ang": 2.4, "binding_energy_eV": {"r²SCAN": 405.15, "HSE06": 405.12, "PBEsol": 405.11}, "shifts": [{"from": "free aniline's N bonded to 2 H and C", "eV": {"r²SCAN": -0.14, "HSE06": -0.16, "PBEsol": -0.2}, "initial-state_part_in_r²SCAN_eV": 0.84, "final-state_part_in_r²SCAN_eV": -0.98}], "in_r²SCAN": {"bader_charge_without_and_with_the_hole_e": [-1.31, -1.3], "species'_gain_of_bader_electrons_with_the_hole": 0.11, "correction_for_the_hole's_images_already_included_eV": 2.24}}, {"line": "C 1s", "atom": "C2", "which_is": "C in aniline, bonded to 2 C and N", "atoms_like_it_with_itself": 1, "bond_lengths_ang": {"C": [1.39, 1.4], "N": [1.4]}, "height_over_the_clean_face's_outermost_heavy_atom_ang": 2.8, "binding_energy_eV": {"r²SCAN": 291.02, "HSE06": 291.1, "PBEsol": 291.02}, "shifts": [{"from": "free aniline's C bonded to N and 2 C", "eV": {"r²SCAN": -0.32, "HSE06": -0.31, "PBEsol": -0.38}, "initial-state_part_in_r²SCAN_eV": 0.7, "final-state_part_in_r²SCAN_eV": -1.02}], "in_r²SCAN": {"bader_charge_without_and_with_the_hole_e": [0.31, -0.83], "species'_gain_of_bader_electrons_with_the_hole": 0.13, "correction_for_the_hole's_images_already_included_eV": 2.28}}, {"line": "C 1s", "atom": "C3", "which_is": "C in aniline, bonded to H and 2 C", "atoms_like_it_with_itself": 5, "bond_lengths_ang": {"H": [1.09], "C": [1.39, 1.39]}, "height_over_the_clean_face's_outermost_heavy_atom_ang": 3.0, "binding_energy_eV": {"r²SCAN": 289.61, "HSE06": 289.67, "PBEsol": 289.65}, "shifts": [{"from": "free aniline's C bonded to H and 2 C (the one at 289.86 eV in r²SCAN, 1.39 and 1.40 Å from its heavy neighbours)", "eV": {"r²SCAN": -0.25, "HSE06": -0.24, "PBEsol": -0.31}, "initial-state_part_in_r²SCAN_eV": 0.67, "final-state_part_in_r²SCAN_eV": -0.92}], "in_r²SCAN": {"bader_charge_without_and_with_the_hole_e": [0.04, -1.28], "species'_gain_of_bader_electrons_with_the_hole": 0.12, "range_of_the_like_atoms'_initial-state_shifts_from_this_one_eV": [-0.12, 0.17], "correction_for_the_hole's_images_already_included_eV": 2.28}}, {"line": "Mg 2p3/2", "atom": "Mg4", "which_is": "surface Mg bonded to 5 O, and to N of the species", "atoms_like_it_with_itself": 1, "bond_lengths_ang": {"O": [2.11, 2.11, 2.12, 2.12, 2.15], "species N": [2.34]}, "height_over_the_clean_face's_outermost_heavy_atom_ang": 0.0, "binding_energy_eV": {"r²SCAN": 53.54, "HSE06": 53.59, "PBEsol": 53.41}, "shifts": [{"from": "the substrate's own line", "eV": {"r²SCAN": 0.4, "HSE06": 0.44, "PBEsol": 0.41}, "initial-state_part_in_r²SCAN_eV": 0.27, "final-state_part_in_r²SCAN_eV": 0.13}], "in_r²SCAN": {"bader_charge_without_and_with_the_hole_e": [1.68, 2.27], "correction_for_the_hole's_images_already_included_eV": 1.95}}], "agreement_of_the_functionals": {"shifts_whose_sign_they_agree_on": 4, "shifts_whose_sign_they_disagree_on": 0, "their_mean_span": "0.06 eV, or 22% of the shifts' mean size"}, "clean_face's_top_atoms'_binding_energies_in_r²SCAN_eV": ["Mg bonded to 5 O, 0.0 Å deep: 53.87"], "structure": {"about": "In Å, with z along the outward normal. The atoms with lines are numbered, and the rest of the species and the slab's nearest atoms follow.", "cell_ang": [[11.866, 0.0, 0.0], [0.0, 11.866, 0.0], [0.0, 0.0, 18.0]], "atoms": ["N1 0.00 0.00 0.00", "C2 1.04 -0.84 0.43", "C3 0.81 -2.20 0.60", "Mg4 0.01 0.02 -2.34", "C 2.34 -0.33 0.55", "C 3.40 -1.20 0.77", "C 3.18 -2.57 0.89", "C 1.88 -3.06 0.82", "H -0.93 -0.34 0.22", "H 0.11 0.97 0.26", "H 2.51 0.73 0.43", "H 4.40 -0.80 0.84", "H 4.01 -3.25 1.05", "H 1.70 -4.13 0.92", "H -0.20 -2.59 0.52", "O 1.50 1.53 -2.38", "O 1.50 -1.47 -2.44", "O -1.49 1.52 -2.38", "O -1.49 -1.47 -2.37", "O 0.00 0.03 -4.50", "Mg 0.02 -2.94 -2.43", "Mg 2.97 0.01 -2.42", "Mg 0.00 3.00 -2.44", "Mg -2.97 0.03 -2.44", "Mg 1.48 1.50 -4.50", "Mg 1.49 -1.45 -4.50", "Mg -1.47 1.50 -4.50", "Mg -1.47 -1.45 -4.50", "O 4.47 -1.46 -2.40", "Mg 2.97 -2.94 -2.41", "O 1.49 -4.43 -2.39", "O 4.46 1.51 -2.38"]}, "run_times": ["the ground state of a slab in VASP, in PBEsol and then r²SCAN and then HSE06, with its answer to a field (110 atoms): 466 s on 16 vCPUs (AMD EPYC).", "a core hole of a slab in VASP, in PBEsol and then r²SCAN and then HSE06, 4 runs (110 atoms): 263 to 414 s each on 16 vCPUs (AMD EPYC, Intel Xeon)."]}